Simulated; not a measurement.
{"formula": "Ti6Ge2Si", "space_group": "P-62m", "property": "electric field gradients and quadrupole couplings", "method": {"name": "r²SCAN", "program": "dft", "known_error": "In our tests on 74 crystals, 83 quadrupole couplings of various elements lay typically 10% from the measured ones, and within 25% four times in five, though small ones can be far off."}, "notes": ["The gradients are for atoms at rest. Vzz is the tensor's principal value of largest size. A coupling is the size of eQVzz/h, for the isotope's tabulated quadrupole moment Q (Stone, IAEA, INDC(NDS)-0833, 2021). A site's number counts its element's sites in the structure's order."], "caution": "Some of these results are doubtful; see the notes after them.", "values": {"sites": {"Ti1": {"Vzz_1e21_V_per_m2": -1.6, "asymmetry": 0.52, "Vzz_axis": "at right angles to c", "isotope": "49Ti", "quadrupole_coupling_size_MHz": 9.54, "highest_NQR_line_MHz": 1.99}, "Ti2": {"Vzz_1e21_V_per_m2": -2.24, "asymmetry": 0.97, "isotope": "49Ti", "quadrupole_coupling_size_MHz": 13.4, "highest_NQR_line_MHz": 2.58}, "Ge": {"Vzz_1e21_V_per_m2": 8.18, "asymmetry": 0.0, "isotope": "73Ge", "quadrupole_coupling_size_MHz": 38.8, "highest_NQR_line_MHz": 6.46}, "Si": {"Vzz_1e21_V_per_m2": -1.61, "asymmetry": 0.0}}}, "structure": {"cell": {"a": 6.886, "c": 3.518}, "sites": [["Ti", "3f", 0.2534, 0, 0], ["Ti", "3g", 0.6005, 0, 0.5], ["Ge", "2c", "1/3", "2/3", 0], ["Si", "1b", 0, 0, 0.5]], "relaxed_in": "r²SCAN", "starting_structure": "a calculated one from the Open Quantum Materials Database"}, "ground_state": {"method": "r²SCAN", "program": "dft", "energy_above_hull_meV_per_atom": 0, "magnetic_order": "none"}, "notes_on_the_results": {"notes": ["At Ge and Si, a coarser mesh of k-points may change the gradient by up to a quarter, or by 0.04 × 10²¹ V/m² where it is small.", "Where the asymmetry is near 1, Vzz's sign and axis say little."]}, "run_times": {"this_property": ["r²SCAN single point with electric field gradients (9 atoms, 3,312 k-points): 16 s on 16 vCPUs (AMD EPYC).", "r²SCAN single point with electric field gradients (9 atoms, 1,800 k-points): 33 s on 4 vCPUs (AMD EPYC).", "Together these used 6.5 vCPU-minutes."]}}